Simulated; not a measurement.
{"series": "Responses to fields and strains: ZrO2 with 2 Sc on cation sites and 2 X on anion sites, in a cell of 32 formula units, stress-free", "what_changes": "the element X", "about": "These values are gathered from the members' own records, and the series may have further members that aren't given here. A pair of members is compared in the methods that have both. The methods disagree on it if two put it in opposite orders, each by more than any stated margin, and it's otherwise too close to tell if one is within that margin. Signs are counted likewise. A percentage is null where the mean size is within the margin. Agreement between methods doesn't show that they're right.", "quantities": [{"quantity": "the polar phase's mean static permittivity", "methods_and_checks": ["DFT, for one domain at 0 K, from structures that the learned potential PET-MAD proposed. Each functional has its own relaxations. Against measurements, the static permittivity of stress-free cells in r²SCAN+rVV10 had errors of −31 to +145% (8 values) in HfO2 and its alloys and −11 to +27% (6 values) in ZrO2 and its alloys."], "members": [{"member": "F", "r²SCAN+rVV10": 24.2, "r²SCAN": 24.9, "PBEsol": 25.5, "LDA": 23.8, "HSE06": 24.0}, {"member": "Cl", "r²SCAN+rVV10": 25.7, "r²SCAN": 26.8, "PBEsol": 27.0, "LDA": 24.9, "HSE06": 26.0}, {"member": "H", "r²SCAN+rVV10": 24.4, "r²SCAN": 25.1, "PBEsol": 25.7, "LDA": 24.0, "HSE06": 24.1}], "agreement": {"margin": 0.2, "all methods": {"on_each_member's_sign": {"agree": 3, "disagree": 0}, "on_each_pair's_order": {"agree": 2, "disagree": 0, "too_close_to_tell": 1}}, "r²SCAN against r²SCAN+rVV10": {"on_each_member's_sign": {"agree": 3, "disagree": 0}, "on_each_pair's_order": {"agree": 2, "disagree": 0, "too_close_to_tell": 1}, "mean_difference": 0.833, "mean_absolute_difference_as_percent_of_the_mean_size": 3.4, "mean_absolute_difference_in_changes_between_members_as_percent_of_their_mean_size": 26.7}, "PBEsol against r²SCAN+rVV10": {"on_each_member's_sign": {"agree": 3, "disagree": 0}, "on_each_pair's_order": {"agree": 2, "disagree": 0, "too_close_to_tell": 1}, "mean_difference": 1.3, "mean_absolute_difference_as_percent_of_the_mean_size": 5.2, "mean_absolute_difference_in_changes_between_members_as_percent_of_their_mean_size": 0.0}, "LDA against r²SCAN+rVV10": {"on_each_member's_sign": {"agree": 3, "disagree": 0}, "on_each_pair's_order": {"agree": 2, "disagree": 0, "too_close_to_tell": 1}, "mean_difference": -0.533, "mean_absolute_difference_as_percent_of_the_mean_size": 2.2, "mean_absolute_difference_in_changes_between_members_as_percent_of_their_mean_size": 26.7}, "HSE06 against r²SCAN+rVV10": {"on_each_member's_sign": {"agree": 3, "disagree": 0}, "on_each_pair's_order": {"agree": 2, "disagree": 0, "too_close_to_tell": 1}, "mean_difference": -0.0667, "mean_absolute_difference_as_percent_of_the_mean_size": 1.1, "mean_absolute_difference_in_changes_between_members_as_percent_of_their_mean_size": 40.0}}}, {"quantity": "the polar phase's e33, in C/m²", "methods_and_checks": ["DFT, for one domain at 0 K, from structures that the learned potential PET-MAD proposed. Each functional has its own relaxations. Signs are for an axis along the polarisation, as counted from the fluorite structure. This quantity wasn't checked against measurements in HfO2 or ZrO2."], "members": [{"member": "F", "r²SCAN+rVV10": -1.51, "r²SCAN": -1.34, "PBEsol": -1.42, "LDA": -1.62, "HSE06": -1.29}, {"member": "Cl", "r²SCAN+rVV10": -1.84, "r²SCAN": -1.78, "PBEsol": -1.74, "LDA": -1.89, "HSE06": -1.88}, {"member": "H", "r²SCAN+rVV10": -1.46, "r²SCAN": -1.29, "PBEsol": -1.39, "LDA": -1.61, "HSE06": -1.22}], "agreement": {"margin": 0.015, "all methods": {"on_each_member's_sign": {"agree": 3, "disagree": 0}, "on_each_pair's_order": {"agree": 2, "disagree": 0, "too_close_to_tell": 1}}, "r²SCAN against r²SCAN+rVV10": {"on_each_member's_sign": {"agree": 3, "disagree": 0}, "on_each_pair's_order": {"agree": 3, "disagree": 0}, "mean_difference": 0.133, "mean_absolute_difference_as_percent_of_the_mean_size": 8.3, "mean_absolute_difference_in_changes_between_members_as_percent_of_their_mean_size": 28.9}, "PBEsol against r²SCAN+rVV10": {"on_each_member's_sign": {"agree": 3, "disagree": 0}, "on_each_pair's_order": {"agree": 3, "disagree": 0}, "mean_difference": 0.0867, "mean_absolute_difference_as_percent_of_the_mean_size": 5.4, "mean_absolute_difference_in_changes_between_members_as_percent_of_their_mean_size": 7.9}, "LDA against r²SCAN+rVV10": {"on_each_member's_sign": {"agree": 3, "disagree": 0}, "on_each_pair's_order": {"agree": 2, "disagree": 0, "too_close_to_tell": 1}, "mean_difference": -0.103, "mean_absolute_difference_as_percent_of_the_mean_size": 6.4, "mean_absolute_difference_in_changes_between_members_as_percent_of_their_mean_size": 26.3}, "HSE06 against r²SCAN+rVV10": {"on_each_member's_sign": {"agree": 3, "disagree": 0}, "on_each_pair's_order": {"agree": 3, "disagree": 0}, "mean_difference": 0.14, "mean_absolute_difference_as_percent_of_the_mean_size": 10.4, "mean_absolute_difference_in_changes_between_members_as_percent_of_their_mean_size": 73.7}}}, {"quantity": "the polar phase's d33 with its plane clamped, in pm/V", "methods_and_checks": ["DFT, for one domain at 0 K, from structures that the learned potential PET-MAD proposed. Each functional has its own relaxations. Signs are for an axis along the polarisation, as counted from the fluorite structure. This quantity wasn't checked against measurements in HfO2 or ZrO2."], "members": [{"member": "F", "r²SCAN+rVV10": -4.05, "r²SCAN": -3.58, "PBEsol": -3.93, "LDA": -4.35, "HSE06": -3.3}, {"member": "Cl", "r²SCAN+rVV10": -5.35, "r²SCAN": -5.16, "PBEsol": -5.23, "LDA": -5.51, "HSE06": -5.27}, {"member": "H", "r²SCAN+rVV10": -3.92, "r²SCAN": -3.42, "PBEsol": -3.85, "LDA": -4.32, "HSE06": -3.13}], "agreement": {"margin": 0.05, "all methods": {"on_each_member's_sign": {"agree": 3, "disagree": 0}, "on_each_pair's_order": {"agree": 2, "disagree": 0, "too_close_to_tell": 1}}, "r²SCAN against r²SCAN+rVV10": {"on_each_member's_sign": {"agree": 3, "disagree": 0}, "on_each_pair's_order": {"agree": 3, "disagree": 0}, "mean_difference": 0.387, "mean_absolute_difference_as_percent_of_the_mean_size": 8.7, "mean_absolute_difference_in_changes_between_members_as_percent_of_their_mean_size": 21.7}, "PBEsol against r²SCAN+rVV10": {"on_each_member's_sign": {"agree": 3, "disagree": 0}, "on_each_pair's_order": {"agree": 3, "disagree": 0}, "mean_difference": 0.103, "mean_absolute_difference_as_percent_of_the_mean_size": 2.3, "mean_absolute_difference_in_changes_between_members_as_percent_of_their_mean_size": 3.5}, "LDA against r²SCAN+rVV10": {"on_each_member's_sign": {"agree": 3, "disagree": 0}, "on_each_pair's_order": {"agree": 2, "disagree": 0, "too_close_to_tell": 1}, "mean_difference": -0.287, "mean_absolute_difference_as_percent_of_the_mean_size": 6.5, "mean_absolute_difference_in_changes_between_members_as_percent_of_their_mean_size": 16.8}, "HSE06 against r²SCAN+rVV10": {"on_each_member's_sign": {"agree": 3, "disagree": 0}, "on_each_pair's_order": {"agree": 3, "disagree": 0}, "mean_difference": 0.54, "mean_absolute_difference_as_percent_of_the_mean_size": 12.2, "mean_absolute_difference_in_changes_between_members_as_percent_of_their_mean_size": 49.7}}}, {"quantity": "the tetragonal phase's mean static permittivity", "methods_and_checks": ["DFT, for one domain at 0 K, from structures that the learned potential PET-MAD proposed. Each functional has its own relaxations. Against measurements, the static permittivity of stress-free cells in r²SCAN+rVV10 had errors of −31 to +145% (8 values) in HfO2 and its alloys and −11 to +27% (6 values) in ZrO2 and its alloys."], "members": [{"member": "F", "r²SCAN+rVV10": 48.6, "r²SCAN": 55.5, "PBEsol": 52.3, "LDA": 40.6, "HSE06": 52.1}, {"member": "Cl", "note": "In every method the tetragonal cell has distorted with the cell's own period, and only 30 to 70% of the Hf and Zr that could have eight bonds keep them. That can halve its permittivity. The tetragonal phase's ions don't respond linearly to fields of ±1 MV/cm in r²SCAN+rVV10, so its linear values may hold only for much smaller ones.", "r²SCAN+rVV10": 61.9, "r²SCAN": 41.6, "PBEsol": 58.2, "LDA": 44.3, "HSE06": 33.2}, {"member": "H", "r²SCAN+rVV10": 45.1, "r²SCAN": 51.3, "PBEsol": 48.1, "LDA": 38.4, "HSE06": 47.9}], "agreement": {"margin": 0.4, "all methods": {"on_each_member's_sign": {"agree": 3, "disagree": 0}, "on_each_pair's_order": {"agree": 1, "disagree": 2}}, "r²SCAN against r²SCAN+rVV10": {"on_each_member's_sign": {"agree": 3, "disagree": 0}, "on_each_pair's_order": {"agree": 1, "disagree": 2}, "mean_difference": -2.4, "mean_absolute_difference_as_percent_of_the_mean_size": 21.5, "mean_absolute_difference_in_changes_between_members_as_percent_of_their_mean_size": 161.9}, "PBEsol against r²SCAN+rVV10": {"on_each_member's_sign": {"agree": 3, "disagree": 0}, "on_each_pair's_order": {"agree": 3, "disagree": 0}, "mean_difference": 1.0, "mean_absolute_difference_as_percent_of_the_mean_size": 6.7, "mean_absolute_difference_in_changes_between_members_as_percent_of_their_mean_size": 44.0}, "LDA against r²SCAN+rVV10": {"on_each_member's_sign": {"agree": 3, "disagree": 0}, "on_each_pair's_order": {"agree": 3, "disagree": 0}, "mean_difference": -10.8, "mean_absolute_difference_as_percent_of_the_mean_size": 20.8, "mean_absolute_difference_in_changes_between_members_as_percent_of_their_mean_size": 64.9}, "HSE06 against r²SCAN+rVV10": {"on_each_member's_sign": {"agree": 3, "disagree": 0}, "on_each_pair's_order": {"agree": 1, "disagree": 2}, "mean_difference": -7.47, "mean_absolute_difference_as_percent_of_the_mean_size": 22.5, "mean_absolute_difference_in_changes_between_members_as_percent_of_their_mean_size": 191.7}}}, {"quantity": "the monoclinic phase's mean static permittivity", "methods_and_checks": ["DFT, for one domain at 0 K, from structures that the learned potential PET-MAD proposed. Each functional has its own relaxations. Against measurements, the static permittivity of stress-free cells in r²SCAN+rVV10 had errors of −31 to +145% (8 values) in HfO2 and its alloys and −11 to +27% (6 values) in ZrO2 and its alloys."], "members": [{"member": "F", "r²SCAN+rVV10": 19.2, "r²SCAN": 19.6, "PBEsol": 20.1, "LDA": 18.9, "HSE06": 18.8}, {"member": "Cl", "r²SCAN+rVV10": 20.3, "r²SCAN": 20.8, "PBEsol": 21.3, "LDA": 19.9, "HSE06": 19.9}, {"member": "H", "r²SCAN+rVV10": 19.1, "r²SCAN": 19.5, "PBEsol": 19.9, "LDA": 18.8, "HSE06": 18.7}], "agreement": {"margin": 0.2, "all methods": {"on_each_member's_sign": {"agree": 3, "disagree": 0}, "on_each_pair's_order": {"agree": 2, "disagree": 0, "too_close_to_tell": 1}}, "r²SCAN against r²SCAN+rVV10": {"on_each_member's_sign": {"agree": 3, "disagree": 0}, "on_each_pair's_order": {"agree": 2, "disagree": 0, "too_close_to_tell": 1}, "mean_difference": 0.433, "mean_absolute_difference_as_percent_of_the_mean_size": 2.2, "mean_absolute_difference_in_changes_between_members_as_percent_of_their_mean_size": 8.3}, "PBEsol against r²SCAN+rVV10": {"on_each_member's_sign": {"agree": 3, "disagree": 0}, "on_each_pair's_order": {"agree": 2, "disagree": 0, "too_close_to_tell": 1}, "mean_difference": 0.9, "mean_absolute_difference_as_percent_of_the_mean_size": 4.6, "mean_absolute_difference_in_changes_between_members_as_percent_of_their_mean_size": 16.7}, "LDA against r²SCAN+rVV10": {"on_each_member's_sign": {"agree": 3, "disagree": 0}, "on_each_pair's_order": {"agree": 2, "disagree": 0, "too_close_to_tell": 1}, "mean_difference": -0.333, "mean_absolute_difference_as_percent_of_the_mean_size": 1.7, "mean_absolute_difference_in_changes_between_members_as_percent_of_their_mean_size": 8.3}, "HSE06 against r²SCAN+rVV10": {"on_each_member's_sign": {"agree": 3, "disagree": 0}, "on_each_pair's_order": {"agree": 2, "disagree": 0, "too_close_to_tell": 1}, "mean_difference": -0.4, "mean_absolute_difference_as_percent_of_the_mean_size": 2.0, "mean_absolute_difference_in_changes_between_members_as_percent_of_their_mean_size": 0.0}}}]}